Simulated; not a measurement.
{"material": "amorphous SiO₂/largely crystalline HfO₂ with an oxide layer of 50% Ga and 50% Mo", "family": "dipole layers between amorphous silica and largely crystalline hafnia", "design": {"dopant": "Ga", "codopant": "Mo", "share": 50}, "added_cations_1e14_per_cm2": {"Ga": 3.63, "Mo": 3.63}, "method": "Learned potentials made this structure. NEP89 quenched the two films, and PET-MAD relaxed them, and then, with every mass set to 25 u, melted the middle of the stack at 5000 K, held it at 3200 K for 4.5 ps, cooled it to 1400 K in 9 ps and then to 100 K, and relaxed it. r²SCAN at 500 eV (PAW, Γ point, dipole correction) then relaxed it for up to 12 steps, towards 0.12 eV/Å. Atoms tagged 0 stayed where the potentials put them, and those tagged 2 moved as one body. The undoped stacks' and crystalline oxides' values were calculated beforehand in the DFT code, with the same PAW files. A threshold shift is the vacuum step of a blank, which is the same stack with a layer of HfO₂, less this stack's.", "check_against_measurements": "This method missed its check: for six elements, differences between mean shifts were 0.32 V off, where 0.25 was allowed and predicting no change gives 0.44. That supports a large change's direction, and not its size. The other quantities are unchecked. No measured shift was compared for Ga. No measured shift was compared for Mo.", "limits": "There is no silicon channel, gate metal or fixed charge, and the layer was put at the interface by hand. The potentials have no explicit long-range electrostatics. PET-MAD's energies favour large dipoles more than r²SCAN's do, so it probably exaggerates differences between layers. The slab's free faces can set its gap. The melt's height is fixed by an assumed volume for each oxide, which the added thickness mostly repeats.", "note": "This is one small glass. Its step scatters from glass to glass by 0.6 to 1.2 V, depending on the layer, so only the mean of many is a prediction. A state's shares are as the DFT code divides it among the atoms, and another division would give other shares.", "zero_of_the_shifts": "The blank only adds HfO₂ to HfO₂, which should shift nothing, yet its vacuum step lies 0.26 ± 0.05 V from that of the stack with no layer, for an unknown cause. So the zero of these shifts is unsure by about that much, and those from the blank were mostly more negative than the measured ones.", "threshold_shift_of_all_cells_V": {"mean": -0.004, "standard_error": 0.075, "cells": 128, "mean_from_the_stack_with_no_layer": 0.261}, "r2SCAN": {"vacuum_step_hafnia_less_silica_eV": -0.849, "slab_gap_eV": 2.798, "highest_filled_state_shares": {"O": 0.94, "Si": 0.0, "Hf": 0.02, "Ga": 0.03, "Mo": 0.01}, "lowest_empty_state_shares": {"O": 0.39, "Si": 0.0, "Hf": 0.02, "Ga": 0.04, "Mo": 0.55}, "threshold_shift_V": -0.744, "largest_force_left_eV_per_angstrom": 0.371, "dopants": {"Ga": {"effective_coordination_number": 3.75, "oxygen_bond_angstrom": 1.837, "share_of_its_oxygens_on_Si": 0.2, "share_of_its_oxygens_on_Hf": 0.27}, "Mo": {"effective_coordination_number": 4.22, "oxygen_bond_angstrom": 1.796, "share_of_its_oxygens_on_Si": 0.06, "share_of_its_oxygens_on_Hf": 0.33}}, "Si_O_Si_bridges": 46, "oxygens_on_one_Si": 4, "O_O_bonds": 0}, "structure_from_the_learned_potentials": {"cell_angstrom": [10.5, 10.5, 30.0], "elements": "O O O Si O O Si O O Si Si Si O O Si Si O Si O Si O Si Si Si O O Si O Si O O O Si Si O O Si O O Si O O Si O O O O O O O O O O Si O Si Si O O Si O O O O O O O O Si O O O O O O O Hf Hf Hf Hf Hf Hf O Hf O Hf O O O O Hf O Hf O O O Hf O O Hf O O O O O O Hf Hf O O O O Hf Hf O O O O O O O O O O Hf O O O O O Hf Hf Hf Hf O Hf O Hf O O O O O Hf O O O O O Ga Mo O O O Ga Mo Mo O O O Mo O Ga O O O O Ga O O", "tags": "10010000100000111011110111110010001010000100001011110011000110000111010121122221211111121222112222112211111121212121211121222121221122221212122111111111111111111111111111", "positions_angstrom": [[2.11, 5.836, 14.534], [1.394, 6.51, 7.598], [8.62, 4.161, 5.34], [0.541, 6.372, 11.128], [8.257, 10.079, 8.88], [5.277, 7.773, 5.812], [3.845, 8.242, 6.38], [9.301, 0.424, 6.779], [4.937, 8.479, 10.205], [4.896, 7.31, 9.091], [1.675, 0.043, 8.966], [8.517, 4.153, 8.468], [9.757, 8.275, 7.512], [2.667, 0.768, 7.929], [8.057, 10.11, 10.472], [6.796, 2.411, 11.282], [5.642, 2.594, 12.411], [6.628, 7.547, 6.666], [4.432, 5.994, 9.905], [3.426, 0.882, 11.253], [4.198, 1.732, 10.108], [7.448, 7.745, 12.176], [4.367, 3.67, 6.383], [4.645, 8.582, 11.78], [9.321, 10.32, 11.493], [10.028, 5.192, 11.606], [8.457, 4.922, 11.35], [0.753, 7.428, 12.313], [2.022, 5.938, 6.215], [6.277, 7.185, 8.233], [7.569, 8.588, 10.788], [3.202, 4.806, 6.249], [3.911, 0.792, 6.918], [8.727, 9.536, 7.43], [6.375, 2.916, 9.783], [3.847, 7.892, 7.984], [9.02, 9.96, 13.057], [3.892, 2.138, 5.96], [4.679, 3.568, 7.972], [0.535, 7.675, 8.318], [0.061, 2.708, 6.509], [7.996, 3.414, 11.778], [7.195, 4.681, 6.011], [7.486, 8.92, 6.598], [1.434, 8.998, 8.562], [0.747, 5.16, 5.498], [8.546, 8.398, 13.176], [3.81, 9.864, 6.137], [0.045, 7.098, 9.762], [7.075, 0.822, 10.977], [5.935, 8.176, 12.665], [3.122, 2.003, 12.401], [7.202, 4.192, 7.549], [10.064, 4.243, 6.16], [7.583, 6.156, 11.956], [3.497, 5.827, 11.218], [5.148, 2.332, 8.901], [7.341, 6.294, 5.949], [0.371, 0.977, 8.765], [4.181, 3.168, 12.878], [2.167, 0.182, 10.507], [2.702, 7.331, 5.626], [9.688, 4.899, 7.611], [8.979, 2.593, 8.585], [5.714, 4.137, 5.533], [1.969, 5.639, 10.809], [4.0, 4.602, 12.096], [8.237, 5.01, 9.765], [9.943, 1.676, 7.633], [3.559, 7.303, 12.118], [5.21, 1.019, 7.914], [4.168, 10.107, 12.032], [10.011, 0.843, 24.66], [9.997, 9.708, 21.007], [7.269, 6.296, 14.671], [1.262, 3.237, 22.644], [3.015, 4.654, 23.125], [1.262, 1.991, 24.232], [8.268, 7.236, 24.235], [10.128, 5.641, 19.466], [6.514, 4.655, 23.124], [8.264, 3.038, 20.485], [0.465, 9.116, 18.774], [8.337, 8.257, 20.533], [3.42, 2.536, 17.104], [9.557, 8.248, 17.368], [4.376, 6.761, 19.468], [8.273, 8.485, 22.652], [8.321, 9.588, 18.889], [1.264, 5.764, 22.844], [10.015, 9.9, 23.138], [1.266, 8.486, 22.651], [1.345, 2.869, 20.498], [8.716, 7.073, 18.839], [10.018, 8.532, 24.614], [3.013, 8.534, 24.608], [8.263, 1.989, 24.23], [3.012, 3.286, 24.6], [1.567, 6.693, 19.516], [6.422, 5.61, 19.26], [10.012, 3.285, 24.605], [4.763, 0.516, 22.841], [8.372, 1.635, 18.952], [10.052, 10.217, 16.61], [6.638, 9.682, 20.985], [10.082, 1.842, 20.777], [4.855, 8.465, 20.413], [3.003, 5.357, 18.966], [4.765, 5.768, 22.837], [10.004, 7.088, 20.94], [6.511, 3.285, 24.596], [3.009, 4.441, 20.945], [3.012, 9.902, 23.134], [6.67, 0.339, 19.181], [3.018, 6.091, 24.653], [8.253, 4.543, 19.122], [8.266, 0.512, 22.845], [9.995, 4.342, 21.015], [0.765, 3.48, 16.131], [2.245, 9.023, 14.334], [3.013, 0.846, 24.656], [6.631, 7.157, 20.531], [1.261, 0.514, 22.847], [4.761, 3.242, 22.641], [6.513, 9.903, 23.133], [6.353, 1.871, 20.462], [6.515, 6.092, 24.652], [5.7, 8.968, 15.342], [8.269, 3.236, 22.643], [8.266, 5.765, 22.841], [9.977, 0.448, 19.276], [4.683, 3.029, 20.6], [4.762, 1.992, 24.226], [4.766, 7.238, 24.231], [10.014, 6.09, 24.657], [10.015, 4.652, 23.129], [7.961, 8.274, 16.291], [1.265, 7.237, 24.236], [6.507, 4.375, 21.014], [6.516, 8.534, 24.605], [2.986, 9.186, 20.908], [4.764, 8.49, 22.649], [6.511, 0.845, 24.654], [1.158, 8.361, 20.521], [7.845, 0.362, 13.712], [10.402, 10.274, 13.837], [6.343, 6.398, 17.401], [1.199, 4.217, 19.009], [10.442, 6.06, 17.313], [2.043, 7.408, 13.565], [6.41, 7.228, 15.781], [1.89, 0.649, 15.912], [5.144, 9.624, 18.875], [5.688, 3.968, 16.241], [1.642, 2.112, 17.054], [0.744, 5.26, 15.881], [5.038, 2.385, 16.346], [3.093, 1.892, 20.452], [1.0, 1.595, 18.642], [0.564, 8.068, 15.915], [0.849, 9.812, 15.338], [10.042, 5.435, 14.726], [3.784, 5.169, 15.385], [3.938, 3.544, 14.443], [5.978, 1.507, 17.559], [5.346, 1.318, 14.895], [4.688, 6.694, 15.207], [6.413, 10.379, 14.629], [2.751, 5.264, 16.932], [4.84, 4.244, 18.973]]}, "structure_after_r2SCAN": {"cell_angstrom": [10.5, 10.5, 30.0], "elements": "O O O Si O O Si O O Si Si Si O O Si Si O Si O Si O Si Si Si O O Si O Si O O O Si Si O O Si O O Si O O Si O O O O O O O O O O Si O Si Si O O Si O O O O O O O O Si O O O O O O O Hf Hf Hf Hf Hf Hf O Hf O Hf O O O O Hf O Hf O O O Hf O O Hf O O O O O O Hf Hf O O O O Hf Hf O O O O O O O O O O Hf O O O O O Hf Hf Hf Hf O Hf O Hf O O O O O Hf O O O O O Ga Mo O O O Ga Mo Mo O O O Mo O Ga O O O O Ga O O", "tags": "10010000100000111011110111110010001010000100001011110011000110000111010121122221211111121222112222112211111121212121211121222121221122221212122111111111111111111111111111", "positions_angstrom": [[2.547, 5.658, 14.56], [1.394, 6.51, 7.598], [8.62, 4.161, 5.34], [0.601, 6.402, 11.203], [8.257, 10.079, 8.88], [5.277, 7.773, 5.812], [3.845, 8.242, 6.38], [9.301, 0.424, 6.779], [5.037, 8.456, 10.217], [4.896, 7.31, 9.091], [1.675, 0.043, 8.966], [8.517, 4.153, 8.468], [9.757, 8.275, 7.512], [2.667, 0.768, 7.929], [8.166, 10.109, 10.484], [6.861, 2.4, 11.265], [5.679, 2.466, 12.359], [6.628, 7.547, 6.666], [4.399, 5.985, 9.859], [3.429, 0.86, 11.219], [4.181, 1.742, 10.083], [7.499, 7.767, 12.14], [4.367, 3.67, 6.383], [4.676, 8.57, 11.781], [9.465, 10.232, 11.486], [9.968, 5.324, 11.662], [8.425, 4.979, 11.355], [0.889, 7.402, 12.428], [2.022, 5.938, 6.215], [6.277, 7.185, 8.233], [7.634, 8.598, 10.767], [3.202, 4.806, 6.249], [3.911, 0.792, 6.918], [8.727, 9.536, 7.43], [6.403, 2.873, 9.765], [3.847, 7.892, 7.984], [9.187, 9.856, 13.059], [3.892, 2.138, 5.96], [4.679, 3.568, 7.972], [0.535, 7.675, 8.318], [0.061, 2.708, 6.509], [7.991, 3.466, 11.779], [7.195, 4.681, 6.011], [7.486, 8.92, 6.598], [1.434, 8.998, 8.562], [0.747, 5.16, 5.498], [8.684, 8.278, 13.118], [3.81, 9.864, 6.137], [0.132, 7.129, 9.812], [7.24, 0.84, 10.998], [6.043, 8.403, 12.725], [3.11, 1.969, 12.356], [7.202, 4.192, 7.549], [10.064, 4.243, 6.16], [7.442, 6.186, 11.883], [3.555, 5.809, 11.243], [5.148, 2.332, 8.901], [7.341, 6.294, 5.949], [0.371, 0.977, 8.765], [4.234, 3.08, 12.792], [2.159, 0.166, 10.498], [2.702, 7.331, 5.626], [9.688, 4.899, 7.611], [8.979, 2.593, 8.585], [5.714, 4.137, 5.533], [1.999, 5.611, 10.903], [4.09, 4.519, 12.022], [8.261, 5.022, 9.76], [9.943, 1.676, 7.633], [3.752, 7.237, 12.113], [5.21, 1.019, 7.914], [4.182, 10.092, 11.97], [10.787, 0.108, 24.558], [10.771, 8.975, 20.907], [7.805, 5.816, 14.511], [2.038, 2.501, 22.542], [3.79, 3.918, 23.024], [2.037, 1.256, 24.13], [9.043, 6.5, 24.133], [10.864, 4.966, 19.359], [7.289, 3.919, 23.023], [9.03, 2.31, 20.383], [1.235, 8.367, 18.686], [9.072, 7.553, 20.447], [4.026, 1.988, 17.197], [10.246, 7.647, 17.303], [5.13, 6.075, 19.358], [9.049, 7.75, 22.551], [9.069, 8.871, 18.804], [2.039, 5.029, 22.743], [10.79, 9.164, 23.036], [2.041, 7.75, 22.55], [2.101, 2.132, 20.425], [9.394, 6.348, 18.757], [10.793, 7.797, 24.513], [3.789, 7.799, 24.506], [9.039, 1.253, 24.128], [3.787, 2.551, 24.498], [2.317, 5.898, 19.5], [7.228, 4.926, 19.154], [10.788, 2.549, 24.504], [5.538, -0.22, 22.74], [9.136, 0.926, 18.859], [10.645, 9.729, 16.784], [7.407, 8.984, 20.872], [10.824, 1.119, 20.714], [5.621, 7.766, 20.311], [3.802, 4.678, 18.862], [5.54, 5.033, 22.735], [10.744, 6.367, 20.832], [7.286, 2.55, 24.494], [3.744, 3.721, 20.808], [3.787, 9.167, 23.032], [7.415, -0.358, 19.035], [3.794, 5.356, 24.552], [9.036, 3.816, 19.022], [9.041, -0.223, 22.744], [10.826, 3.624, 20.879], [1.261, 3.054, 16.024], [2.553, 8.992, 14.27], [3.788, 0.11, 24.554], [7.371, 6.448, 20.46], [2.036, -0.222, 22.745], [5.536, 2.506, 22.54], [7.288, 9.168, 23.032], [7.099, 1.157, 20.333], [7.29, 5.356, 24.551], [6.416, 8.465, 15.513], [9.044, 2.501, 22.542], [9.041, 5.03, 22.74], [10.742, -0.265, 19.179], [5.451, 2.332, 20.496], [5.537, 1.256, 24.124], [5.542, 6.503, 24.13], [10.789, 5.354, 24.556], [10.79, 3.916, 23.028], [8.641, 7.587, 16.28], [2.04, 6.501, 24.134], [7.284, 3.66, 20.906], [7.291, 7.798, 24.504], [3.75, 8.458, 20.812], [5.54, 7.755, 22.548], [7.286, 0.11, 24.552], [1.925, 7.629, 20.424], [7.953, 0.163, 13.712], [10.533, 10.181, 13.912], [7.038, 5.667, 17.283], [1.964, 3.4, 18.755], [11.221, 5.646, 17.246], [1.887, 7.289, 13.933], [7.057, 6.676, 15.753], [2.144, 0.61, 15.825], [5.904, 8.912, 18.768], [6.222, 3.249, 15.955], [2.182, 1.987, 17.253], [1.287, 4.811, 15.74], [5.577, 1.727, 16.355], [3.863, 1.185, 20.402], [1.774, 0.876, 18.62], [0.926, 7.773, 15.543], [1.202, 9.758, 15.269], [10.497, 5.011, 14.689], [4.317, 4.824, 15.325], [4.084, 3.321, 14.364], [6.673, 0.862, 17.449], [5.422, 0.665, 14.908], [5.287, 6.271, 15.208], [6.538, 9.795, 14.41], [3.363, 4.725, 16.876], [5.636, 3.553, 18.862]]}, "run_times": ["melt and quench of 2 cells with the learned potential PET-MAD, 64 runs (170 atoms): 2,516 to 6,238 s each on 4 vCPUs (AMD EPYC, Intel Xeon).", "r²SCAN relaxation, 128 runs (170 atoms): 104 to 777 s each on 16 vCPUs (AMD EPYC, Intel Xeon).", "HSE06 single point, 4 runs (170 atoms): 717 to 987 s each on 16 vCPUs (AMD EPYC, Intel Xeon)."]}